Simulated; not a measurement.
{"formula": "SbSeI", "space_group": "Pnma", "property": "relaxed structure and ground state", "method": {"name": "r²SCANh", "program": "dft", "in_general": "The crystal is relaxed with density functional theory in a plane-wave PAW code, using r²SCANh, a hybrid of r²SCAN with a tenth of exact exchange, with spin. DFT starts from a learned potential's guess (PET-MAD or PET-OMat) where that lies near the starting structure, and from the starting structure too where the guess goes far. A few collinear magnetic orders are tried wherever a moment survives, and the relaxation keeps the starting symmetry unless such an order lowers it. All this is at 0 K, for perfectly ordered crystals, without zero-point energy, spin–orbit coupling, a Hubbard U or long-range dispersion forces. Here r²SCAN relaxes each crystal first and searches its magnetic orders. r²SCANh then relaxes it again on a coarser k-mesh, and its energy is corrected to the usual mesh by the change that r²SCAN shows between the two. That leaves an error of about 2 meV per atom in an insulator, and up to 20 in a metal. Where both functionals give a crystal no moments and a gap of over 0.15 eV, and r²SCAN shows that the coarser mesh displaces its structure, that is corrected in the same way.", "caveats": ["Spin–orbit coupling, which is left out, may narrow this gap. In our tests on 207 iodides, pooled over methods from PBE and r²SCAN to hybrids and G₀W₀, it took 0.2 eV off the gap in the median, and up to 0.5."]}, "structure": {"cell": {"a": 9.069, "b": 4.167, "c": 10.736}, "sites": [["Sb", "4c", 0.1057, 0.25, 0.1291], ["Se", "4c", 0.3386, 0.25, 0.4591], ["I", "4c", 0.0186, 0.25, 0.6803]], "relaxed_in": "r²SCANh", "starting_structure": "a measured one from the Crystallography Open Database", "before_relaxation": {"space_group": "Pnma", "cell": {"a": 8.698, "b": 4.127, "c": 10.412}, "sites": [["Sb", "4c", 0.1183, 0.25, 0.1285], ["Se", "4c", 0.3346, 0.25, 0.4518], ["I", "4c", 0.0156, 0.25, 0.6735]]}}, "values": {"volume_Å3_per_atom": 33.81, "density_g_per_cm3": 5.36, "formation_energy_eV_per_atom": -0.364, "band_gap_eV": 2.16, "least_direct_gap_eV": 2.2, "magnetic_order": "none"}, "measured": ["Measured at an unlisted temperature: a = 8.698 Å, b = 4.127 Å and c = 10.412 Å (Ibanez et al., Journal of Solid State Chemistry, 1983; COD 1008204). The relaxed volume is 8.6% larger. In the measured cell, the relaxed fractional coordinates put every atom within 0.11 Å of its measured place."], "notes_on_the_results": {"notes": ["Relaxed SbSeI: space group Pnma, 12 atoms in the primitive cell, 33.81 Å³ per atom, 5.36 g/cm³", "Neighbours: Sb has 3 Se (1 at 2.60 and 2 at 2.82 Å) and 2 I at 3.13 Å. Se has 3 Sb (1 at 2.60 and 2 at 2.82 Å). I has 2 Sb at 3.13 Å (83° apart). The shortest Sb–Sb distance is 3.96 Å.", "The strongest bonds, judged by their lengths, form chains, and the shortest contact between those is Se–I at 3.75 Å.", "Formation energy: −0.364 eV per atom, from rhombohedral Sb (space group R-3m), trigonal Se (space group P3_121) and solid I₂ (space group Cmce).", "Magnetism: no moments.", "r²SCAN had relaxed the crystal to 33.88 Å³ per atom.", "Band gap (r²SCANh): 2.16 eV, indirect, from a point near k = (0.3, 0, 0.21) to the zone-boundary point k = (0.5, 0, 0.5). At their nearest, the two edges' k-points lie 0.22 Å⁻¹ apart. The least direct gap is 2.20 eV, at a point near k = (0.29, 0, 0.37). Spin–orbit coupling, which is left out, may narrow this gap. In our tests on 207 iodides, pooled over methods from PBE and r²SCAN to hybrids and G₀W₀, it took 0.2 eV off the gap in the median, and up to 0.5. On this structure r²SCAN's gap is 1.70 eV, and its least direct gap is 1.74 eV. Here k is in the reciprocal axes of the conventional cell."]}, "run_times": {"this_calculation": ["r²SCAN single point, 3 runs (12 atoms): from 6 s (12 k-points) to 12 s (96 k-points) on 4 vCPUs (AMD EPYC), summing to 30 s.", "r²SCAN relaxation (12 atoms, 36 k-points, 10 steps): 26 s on 4 vCPUs (AMD EPYC).", "r²SCAN relaxation (12 atoms, 96 k-points, 2 steps): 7 s on 16 vCPUs (AMD EPYC).", "r²SCANh relaxation (12 atoms, 12 k-points, 5 steps): 55 s on 16 vCPUs (AMD EPYC).", "r²SCAN single point with band energies, 3 runs (12 atoms, 24 k-points): from 7 s (bands at 54 k-points) to 10 s (bands at 44 k-points) on 16 vCPUs, summing to 24 s.", "r²SCAN single point with band energies (12 atoms, 24 k-points, bands at 11 k-points): 7 s on 4 vCPUs (AMD EPYC).", "r²SCANh single point with band energies (12 atoms, 32 k-points, bands at 4 k-points): 55 s on 16 vCPUs (Intel Xeon).", "Together these used 42 vCPU-minutes."]}}